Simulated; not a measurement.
{"formula": "MnRh4Zn5", "space_group": "C2/m", "property": "relaxed structure and formation energy", "method": {"name": "r²SCAN", "program": "dft", "known_error": "On magnetic metals in our tests, it missed measured formation enthalpies by 0.08 eV per atom and volumes by 2% on average. Its competing phases and elements may have used any of our builds. Put on one zero, their energies agreed within 0.13 meV per atom in nine of ten, but about one magnetic run in fifty ended in another state."}, "notes": ["A learned potential took the relaxation's first steps, and DFT finished it. No distortion of lower symmetry was looked for, except any that an order of spins or orbitals brings, so the crystal may be unstable against one.", "The hull is built from a list of measured and predicted phases of these elements, in the same method. Most of those were relaxed by a learned potential and then loosely by DFT, which in a few left the potential's cell as it was.", "In our tests the cohesive energies of 22 transition metals missed by 0.4 eV per atom on average, and a compound carries its elements' errors in proportion.", "The states at the Fermi level are averaged over about 0.1 eV.", "A label such as Rh1 counts that element's sites, in the structure's order.", "The formation energy is relative to antiferromagnetic δ-Mn (lower in r²SCAN than its usual form), fcc Rh and hcp Zn.", "Our list of phases has no other structure of this formula, so none was compared.", "r²SCAN can give a metal moments that are too large, or that the real one lacks, and can choose the wrong order."], "values": {"formation_energy_eV_per_atom": -0.437, "energy_above_hull_meV_per_atom": 10, "cohesive_energy_eV_per_atom": 3.67, "band_gap_eV": 0.0, "states_at_fermi_level_per_eV_per_atom": 0.21, "unenhanced_sommerfeld_coefficient_mJ_per_K2_per_mol_of_atoms": 0.5, "density_g_per_cm3": 9.77, "volume_Å3_per_atom": 13.48, "magnetic_order": "antiferromagnetic", "kind_of_order_is_decided_in_this_method": true, "net_moment_μB_per_formula_unit": 0.0, "dimensions_of_bonding": 3, "is_polar": false, "nearest_neighbours_Å": {"Rh–Zn": 2.52, "Mn–Zn": 2.59}, "neighbours": {"Mn": "8 Zn (2 at 2.59, 4 at 2.93 and 2 at 3.07 Å) and 6 Rh (2 at 2.60 and 4 at 2.63 Å)", "Rh1": "8 Zn (7 at 2.54 to 2.60 and 1 at 3.04 Å), 1 Mn at 2.60 Å and 5 Rh (2 at 2.97, 1 at 3.01 and 2 at 3.08 Å)", "Rh2": "8 Zn at 2.52 to 2.89 Å, 2 Mn at 2.63 Å and 4 Rh (1 at 3.01, 2 at 3.08 and 1 at 3.12 Å)", "Zn1": "2 Mn at 2.59 Å, 6 Zn (2 at 2.65 and 4 at 2.67 Å) and 6 Rh (4 at 2.89 and 2 at 3.04 Å)", "Zn2": "7 Rh at 2.58 to 2.63 Å, 6 Zn at 2.65 to 3.06 Å and 1 Mn at 3.07 Å", "Zn3": "6 Rh at 2.52 to 2.60 Å, 5 Zn (2 at 2.67, 1 at 2.90 and 2 at 3.06 Å) and 2 Mn at 2.93 Å"}, "lowest_mixture_of_other_formulas": [{"formula": "MnRh5Zn6", "space_group": "Immm", "share_of_atoms": 0.857, "formation_energy_eV_per_atom": -0.454, "structure_is_from": "Alexandria"}, {"formula": "Rh2Zn5", "space_group": "Pbam", "share_of_atoms": 0.1, "formation_energy_eV_per_atom": -0.411, "structure_is_by_analogy": true}, {"formula": "Mn2Rh", "space_group": "Cmcm", "share_of_atoms": 0.043, "formation_energy_eV_per_atom": -0.39, "structure_is_from": "Alexandria"}], "energy_above_that_mixture_meV_per_atom": 10}, "structure": {"cell": {"a": 12.869, "b": 4.224, "c": 5.18, "beta": 106.77}, "sites": [["Mn", "2a", 0, 0, 0], ["Rh", "4i", 0.2003, 0, 0.3014], ["Rh", "4i", 0.4041, 0, 0.1276], ["Zn", "2c", 0, 0, 0.5], ["Zn", "4i", 0.2043, 0, 0.8069], ["Zn", "4i", 0.3962, 0, 0.6202]], "relaxed_in": "r²SCAN", "before_relaxation": {"source": "a calculated one from the Alexandria database", "space_group": "C2/m", "cell": {"a": 12.991, "b": 4.274, "c": 5.227, "beta": 106.49}, "sites": [["Mn", "2a", 0, 0, 0], ["Rh", "4i", 0.1994, 0, 0.3002], ["Rh", "4i", 0.4043, 0, 0.1234], ["Zn", "2c", 0, 0, 0.5], ["Zn", "4i", 0.2038, 0, 0.8061], ["Zn", "4i", 0.3965, 0, 0.6172]]}}, "notes_on_the_results": {"notes": ["Its electrons could fill whole bands, but these overlap the next by at least 1.25 eV."]}, "run_times": {"relaxation_and_ground_state": ["The learned potential PET-OMat, first guess at the structure, which DFT may not use (10 atoms): 12 s on 4 vCPUs (AMD EPYC).", "r²SCAN single point (10 atoms, 72 k-points, spin-polarised): 15 s on 4 vCPUs (AMD EPYC).", "r²SCAN single point, 12 runs (spin-polarised): from 9 s (10 atoms, 360 k-points, light settings) to 50 s (20 atoms, 200 k-points, light settings) on 16 vCPUs (AMD EPYC), summing to 3.9 min.", "r²SCAN relaxation, 2 runs (spin-polarised): 21 s (10 atoms, 315 k-points, 5 steps) and 48 s (20 atoms, 336 k-points, 4 steps) on 16 vCPUs (AMD EPYC).", "r²SCAN single point with band energies (20 atoms, 336 k-points, bands at 257 k-points, spin-polarised): 79 s on 16 vCPUs (AMD EPYC).", "Together these used 1.7 vCPU-hours."]}}